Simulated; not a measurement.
{"material": "amorphous Si₅₂N₂₈C₂₀ at 2.580 g/cm³", "family": "covalent amorphous films", "design": {"base": "Si", "second": "N", "second_percent": 28, "third": "C", "third_percent": 20, "fourth": null, "fourth_percent": 0, "packing": 94}, "nominal_atomic_percent": {"C": 20.0, "N": 28.0, "Si": 52.0}, "method": "One cell of this glass, which learned potentials quenched from the melt and DFT then relaxed. One cell's values scatter about the glass's. Springs hindered gas molecules from forming while it was hot, and where there is Si they also hinder any O from bonding to C or H. The density is an input. So fast a quench leaves far more dangling bonds than a real film has, and the composition may really crystallise or unmix. VASP then calculated the cells in r²SCAN+rVV10 at one k-point, without spin. A cell counts as relaxed if no force is over 0.15 eV/Å. A learned potential proposes how the ions follow a strain or a field, and directions in which it slides are pinned. That can leave one cell's modulus a fifth too high. The moduli are Voigt's averages, an upper bound. Neighbours are counted within 0.4 Å of the sum of their covalent radii but not across four-membered rings, and their means are over the atoms other than hydrogen. The mean bond length averages each kind of bond's median, and leaves out bonds to hydrogen. The formation energy is from the elements' crystals and molecules, whose runs had their own cutoff and k-meshes, with no correction. The electrons' responses are plain r²SCAN's. The spectrum is of independent electrons on a finer mesh, with the empty bands raised by HSE06's shift. The index is at 633 nm, from ε∞ in a finite field, with that spectrum's dispersion. A defect's absorption can pull a cell's index below √ε∞.", "check_against_measurements": {"summary": "Against measurements on deposited films, at their measured densities, this method's mean error, and its root-mean-square error in a change, were: Young's modulus 15% high and 31% (9 cases, and 4 with no value); index 31% high and 76% (10 cases, and 7 with no value); dielectric constant κ 4% low and 23% (13 cases, and 1 with no value). Over amorphous materials of all sorts, they were 1% high and 2% for 50 bond lengths, and 1% high and 13% for 53 coordination numbers. The index did no better than predicting no change. No formation energy or thermal conductivity was compared.", "properties": {"Young's modulus": {"bar": "missed, with an error in a change of 31%, against a bar of 22% and 143% for predicting no change", "least_change_taken_as_resolved": "37%"}, "dielectric constant κ": {"bar": "missed, with an error in a change of 23%, against a bar of 15% and 40% for predicting no change", "least_change_taken_as_resolved": "27%"}, "mean bond length": {"bar": "missed, with an error in a change of 2.7% among films, against a bar of 2% and 22% for predicting no change", "least_change_taken_as_resolved": "4%"}, "mean coordination number": {"bar": "missed, with an error in a change of 13% (15% among films), against a bar of 10% and 69% for predicting no change", "least_change_taken_as_resolved": "17%"}}, "failed": {"refractive index": "an error in a change of 76%, against a bar of 3.5% and 18% for predicting no change"}}, "atoms_in_the_cell": {"C": 20, "N": 28, "Si": 52}, "density_g_per_cm3": 2.58, "youngs_modulus_gpa": 209.429, "mean_coordination": 3.68, "mean_bond_length_angstrom": 1.91, "formation_energy_ev_per_atom": -0.356, "pressure_gpa": -7.976, "bulk_modulus_gpa": 111.983, "shear_modulus_gpa": 88.121, "hse06_gap_between_levels_at_gamma_ev": 0.233, "failures": ["It gave no response to a field. Its gap in r²SCAN is under 0.25 eV, which is too narrow for a finite field."], "structure_from_the_learned_potential": {"cubic_cell_side_angstrom": 11.044, "positions_angstrom": {"C": [[6.186, 0.325, 3.304], [6.401, 0.279, 0.243], [0.759, 0.611, 10.991], [7.021, 10.428, 8.067], [7.614, 4.649, 2.822], [4.049, 0.735, 7.292], [3.873, 5.18, 10.927], [1.993, 1.956, 8.597], [8.589, 1.743, 2.576], [7.973, 0.597, 5.402], [4.0, 7.097, 8.701], [5.068, 2.785, 1.715], [4.459, 1.991, 10.342], [2.681, 4.627, 7.228], [4.383, 5.726, 2.815], [0.904, 1.52, 2.642], [6.78, 7.35, 6.974], [7.817, 3.061, 10.852], [7.677, 8.542, 10.052], [3.608, 11.017, 1.586]], "N": [[1.68, 9.279, 1.63], [3.808, 10.209, 9.723], [2.08, 2.36, 5.653], [8.517, 2.006, 8.133], [10.887, 3.427, 6.799], [9.128, 7.069, 1.91], [10.445, 8.989, 0.24], [4.086, 6.899, 5.577], [8.637, 4.708, 8.134], [6.689, 7.181, 3.928], [8.997, 0.165, 10.17], [1.734, 8.388, 9.912], [1.506, 6.806, 6.916], [4.011, 8.566, 3.561], [10.272, 4.153, 1.547], [1.928, 3.86, 3.054], [0.701, 6.4, 0.592], [1.729, 3.501, 0.224], [6.559, 5.706, 9.686], [10.402, 2.787, 9.568], [3.927, 8.024, 0.665], [6.414, 6.742, 1.144], [1.757, 9.063, 5.321], [8.809, 5.817, 10.761], [4.922, 3.143, 6.108], [8.238, 9.705, 2.002], [4.449, 9.123, 6.573], [3.667, 1.556, 4.053]], "Si": [[8.168, 4.487, 4.875], [7.957, 4.697, 9.768], [0.924, 8.216, 0.418], [3.776, 3.349, 0.388], [7.37, 0.04, 1.899], [7.339, 6.889, 10.709], [9.87, 0.414, 5.518], [8.072, 0.664, 7.211], [4.621, 1.1, 2.708], [10.024, 2.993, 5.268], [8.279, 5.966, 6.851], [3.767, 1.844, 5.775], [2.58, 5.884, 5.835], [6.153, 2.165, 0.169], [4.935, 7.088, 3.937], [4.397, 3.996, 7.571], [10.587, 10.477, 10.333], [9.467, 8.017, 6.44], [0.821, 8.375, 6.539], [2.654, 5.349, 3.507], [3.872, 2.116, 8.633], [9.025, 8.634, 1.097], [8.61, 3.418, 1.699], [8.929, 1.861, 9.858], [3.48, 8.488, 10.007], [10.052, 5.834, 0.935], [1.889, 5.36, 10.68], [0.803, 3.323, 1.812], [4.916, 5.562, 9.287], [2.676, 0.004, 8.401], [4.671, 6.46, 1.081], [6.622, 10.433, 4.915], [3.396, 9.147, 1.975], [5.656, 4.185, 2.871], [1.645, 0.076, 1.425], [10.258, 1.398, 3.445], [7.787, 8.59, 8.099], [1.531, 3.089, 7.094], [7.515, 6.485, 2.49], [2.276, 6.114, 8.346], [5.397, 10.549, 6.919], [0.927, 2.169, 10.075], [7.322, 1.667, 4.023], [4.479, 0.176, 10.983], [6.127, 3.469, 4.942], [3.353, 8.737, 5.219], [4.92, 7.545, 7.087], [9.7, 3.328, 8.015], [7.413, 10.373, 9.992], [0.928, 9.47, 8.663], [2.074, 2.294, 3.922], [7.368, 8.164, 5.256]]}}, "structure_relaxed_by_dft": {"cubic_cell_side_angstrom": 11.044, "positions_angstrom": {"C": [[6.189, 0.327, 3.307], [6.419, 0.274, 0.256], [0.733, 0.614, 11.0], [6.958, 10.473, 8.047], [7.614, 4.617, 2.82], [4.016, 0.738, 7.293], [3.887, 5.179, 10.915], [1.994, 1.958, 8.599], [8.574, 1.71, 2.536], [7.983, 0.624, 5.407], [4.0, 7.099, 8.7], [5.068, 2.792, 1.712], [4.471, 1.993, 10.327], [2.698, 4.628, 7.237], [4.379, 5.724, 2.803], [0.916, 1.509, 2.612], [6.756, 7.331, 6.923], [7.829, 3.069, 10.862], [7.523, 8.546, 9.903], [3.616, 11.028, 1.58]], "N": [[1.7, 9.278, 1.632], [3.785, 10.22, 9.717], [2.105, 2.383, 5.657], [8.495, 2.01, 8.142], [10.888, 3.42, 6.792], [9.177, 7.02, 2.007], [10.443, 8.977, 0.315], [4.073, 6.9, 5.564], [8.649, 4.721, 8.138], [6.689, 7.172, 3.912], [8.991, 0.153, 10.168], [1.725, 8.379, 9.92], [1.506, 6.811, 6.908], [4.023, 8.573, 3.561], [10.279, 4.135, 1.516], [1.905, 3.854, 3.054], [0.72, 6.4, 0.596], [1.75, 3.506, 0.224], [6.577, 5.711, 9.688], [10.401, 2.769, 9.546], [3.936, 8.03, 0.66], [6.443, 6.752, 1.135], [1.747, 9.016, 5.311], [8.823, 5.85, 10.78], [4.957, 3.121, 6.111], [8.268, 9.709, 2.132], [4.429, 9.125, 6.567], [3.668, 1.556, 4.049]], "Si": [[8.204, 4.461, 4.872], [7.978, 4.71, 9.786], [0.947, 8.207, 0.435], [3.791, 3.345, 0.382], [7.411, 0.061, 1.915], [7.354, 6.943, 10.685], [9.893, 0.434, 5.487], [7.973, 0.718, 7.204], [4.63, 1.103, 2.705], [10.063, 2.974, 5.254], [8.275, 5.985, 6.847], [3.769, 1.83, 5.771], [2.565, 5.87, 5.828], [6.158, 2.162, 0.161], [4.936, 7.09, 3.924], [4.421, 4.008, 7.546], [10.565, 10.458, 10.352], [9.445, 8.043, 6.444], [0.799, 8.376, 6.545], [2.619, 5.36, 3.481], [3.872, 2.126, 8.624], [9.229, 8.646, 1.437], [8.612, 3.402, 1.671], [8.928, 1.856, 9.871], [3.481, 8.487, 10.002], [10.072, 5.821, 0.94], [1.91, 5.355, 10.687], [0.804, 3.302, 1.796], [4.928, 5.58, 9.3], [2.64, 0.015, 8.416], [4.689, 6.476, 1.076], [6.597, 10.457, 4.915], [3.415, 9.161, 1.974], [5.652, 4.178, 2.876], [1.662, 0.079, 1.423], [10.256, 1.335, 3.396], [7.688, 8.617, 8.046], [1.543, 3.092, 7.104], [7.514, 6.455, 2.496], [2.277, 6.122, 8.342], [5.356, 10.562, 6.91], [0.92, 2.163, 10.076], [7.329, 1.677, 4.002], [4.491, 0.173, 10.98], [6.137, 3.48, 4.93], [3.351, 8.712, 5.215], [4.902, 7.538, 7.073], [9.691, 3.325, 8.004], [7.388, 10.363, 9.97], [0.91, 9.448, 8.675], [2.07, 2.296, 3.929], [7.364, 8.165, 5.236]]}}, "run_times": ["melt and quenches on learned NEPs in LAMMPS, and an anneal on PET-MAD-S 1.6, 6 runs (100 atoms): 2,226 to 4,268 s each on 4 vCPUs (AMD EPYC, Intel Xeon).", "r²SCAN+rVV10 relaxation in VASP, 6 runs (100 atoms): 383 to 1,386 s each on 16 vCPUs (AMD EPYC, Intel Xeon).", "r²SCAN response to a field in VASP, 3 runs (100 atoms): 1,623 to 2,939 s each on 16 vCPUs (AMD EPYC).", "r²SCAN response to a field in VASP (again, by damped steps, as the Born charges had missed their sum rule) (100 atoms): 4,734 s on 16 vCPUs (AMD EPYC).", "r²SCAN+rVV10 force constants in VASP, 3 runs (100 atoms): 532 to 638 s each on 16 vCPUs (AMD EPYC, Intel Xeon).", "r²SCAN+rVV10 elastic constants in VASP, 6 runs (100 atoms): 589 to 1,029 s each on 16 vCPUs (AMD EPYC, Intel Xeon).", "HSE06 levels in VASP, 4 runs (100 atoms): 75 to 672 s each on 16 vCPUs (AMD EPYC).", "r²SCAN optical spectrum in VASP, 4 runs (100 atoms): 395 to 504 s each on 16 vCPUs (AMD EPYC, Intel Xeon).", "r²SCAN response to a field in VASP, with no result: 55 s on 16 vCPUs (Intel Xeon)."]}